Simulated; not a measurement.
{"formula": "Bi4O4Se3", "space_group": "Amm2", "property": "orbital make-up of the electronic states", "method": {"name": "r²SCAN, with Löwdin's projections of the states", "program": "our DFT code", "known_error": "In our tests on 61 crystals, our DFT code and VASP agreed within 0.05 eV on a centre and 1 point on a share nine times in ten, but another choice of orbitals often changes a share by 10 to 60% of itself, and typically moves a centre by 0.1 eV, or by 0.3 for an early metal's d and 0.7 for a metal's p."}, "notes": ["Our DFT code projects the states on free atoms' orbitals, made orthogonal by Löwdin's method, and our own script averages over energy, so counts and shares are approximate.", "A shell's centre is the mean energy of the middle 80% of its filled states, over all its element's atoms, and its marks are the means around their 10% and 90% points. Its count includes its share of the bonds, so a formally empty shell has one too.", "What a shell has below the lowest energy that is counted, as in the 2s bands of N, O and F, is left out, so its count can be short.", "Energies are from the valence-band top, and states are counted down to −12 eV, or −17 for Bi 6s. A shell may have gaps between its marks, so its centre is a mean and needn't be a level. Weight in a distant band can pull a mark far out, and the centre too.", "The shares of the highest filled and the lowest empty state are means over any states that are degenerate with them. Those within 0.3 eV can differ, since a flatter band nearby can outweigh that state.", "The rest of the states lies in shells that aren't named, such as most elements' outer s, or in no orbital, as between the atoms.", "These states are calculated without spin–orbit coupling, which would split Bi 6p and Se 4p, and could mix or swap the make-up of the band edges.", "The remaining notes are on the crystal's structure and ground state.", "The ground state's two gaps alone don't show whether spin–orbit coupling has inverted the bands.", "Without spin–orbit coupling, the gap in r²SCAN of a compound of Pb, Bi or Po can be far wider than the real one, as it is in PbTe and Bi₂Te₃.", "With spin–orbit coupling a gap in r²SCAN is usually too narrow, unless the bands are inverted, so it needn't be nearer the real one than the gap without."], "values": {"filled_shells": {"Bi 6s": {"electrons_per_atom": 1.8, "centre_eV": -10.05, "lower_mark_eV": -11.9, "upper_mark_eV": -2.5}, "Bi 6p": {"electrons_per_atom": 1.5, "centre_eV": -4.7, "lower_mark_eV": -6.3, "upper_mark_eV": -2.4}, "O 2p": {"electrons_per_atom": 5.0, "centre_eV": -4.18, "lower_mark_eV": -7.2, "upper_mark_eV": -2.1}, "Se 4p": {"electrons_per_atom": 4.5, "centre_eV": -2.49, "lower_mark_eV": -5.3, "upper_mark_eV": -0.8}}, "shares_within_0.3_eV_of_the_valence_band_top_percent": {"Se 4p": 94, "Bi 6p": 3, "O 2p": 2, "the rest": 2}, "shares_within_0.3_eV_of_the_conduction_band_bottom_percent": {"Bi 6p": 71, "Se 4p": 7, "O 2p": 4, "Bi 6s": 2, "the rest": 17}, "shares_of_the_highest_filled_state_percent": {"Se 4p": 98, "O 2p": 1, "the rest": 1}, "shares_of_the_lowest_empty_state_percent": {"Bi 6p": 75, "O 2p": 2, "Se 4p": 1, "the rest": 21}}, "structure": {"cell": {"a": 8.379, "b": 3.923, "c": 13.283}, "sites": [["Bi", "2a", 0, 0, 0], ["Bi", "2b", 0.5, 0, 0.0165], ["Bi", "4c", 0.2324, 0, 0.6879], ["O", "2a", 0, 0, 0.5824], ["O", "2b", 0.5, 0, 0.612], ["O", "4c", 0.2402, 0, 0.0848], ["Se", "2a", 0, 0, 0.2968], ["Se", "4c", 0.3542, 0, 0.3516]], "relaxed_in": "r²SCAN", "starting_structure": "a calculated one, made by putting other elements into a structure from the Materials Project or the Crystallography Open Database and relaxing it with the learned potential PET-OMat"}, "ground_state": {"method": "r²SCAN", "program": "our DFT code", "energy_above_hull_meV_per_atom": 49, "magnetic_order": "none"}, "run_times": {"this_property": ["Our DFT code, r²SCAN single point with density of states (11 atoms, 256 k-points, 1,575-point k-mesh for the density of states): 38 s on 16 vCPUs (AMD EPYC)."]}}